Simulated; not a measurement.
{"step": "SiH3N(CH3)2* → SiH2N(CH3)2* + H*", "covered_by": "Cl*, 12 in the cell, or 7.6 a nm²", "face": "IrSi(011)", "about": "Part of a network of reactions for the thermal atomic layer deposition of IrSi on itself. The slab was cut from the crystal at rev-vdW-DF2's lattice (a = 5.556, b = 3.295, c = 6.265 Å), and is 7.4 Å thick, with its lowest 50% of atoms held and Si outermost. In rev-vdW-DF2 it had the lowest surface energy, by only 1 to 3%, of 38 endings of 9 low-index faces that aren't polar, each in its smallest cell, at chemical potentials midway between those of the film's equilibria with its two neighbouring solids. In rev-vdW-DF2's tests of this slab with Cl, CO and an adatom, a finer k-mesh than the energies' moved an energy of adsorption by up to 0.03 eV (1.6%), and more held layers by 0.07 eV (4.1%), where the percentages are of those energies' mean size.", "method": "Plane-wave PAW DFT in our DFT code. rev-vdW-DF2 made the structures and vibrations, from starts that learned potentials proposed, and r²SCAN+rVV10, optB88-vdW and RPBE are single points on those structures. optB88-vdW is close kin to rev-vdW-DF2, so their agreement shows little. RPBE has no dispersion, so it binds large fragments too weakly, to the slab and to each other. A star marks what is adsorbed. Energies are electronic, with no zero-point energy unless they say so. PET-MAD ran with D3 dispersion. The slab is Ir48Si48, with its lowest 48 atoms held, in a cell of 1.57 nm² by 27.5 Å, with a dipole correction. Its k-mesh is 2×2 shifted for structures and 2×2 shifted for energies, which are extrapolated from a Gaussian smearing of 0.2 eV. Each energy had a search for lower electronic states. rev-vdW-DF2's also tested for a magnet, and the other methods have spin only where it found one. In a bond or a structure the slab's atoms are marked (s) and the layer's (l), and z is from the slab's highest atom under the layer alone. Atoms count as bonded within 1.22 times the sum of their covalent radii plus 0.1 Å, and hollows of different stacking aren't told apart. Wavenumbers are with the slab held still, so by the reduced mass the stretch of a bond to one of its atoms is too low, by up to about half where that atom is much the lighter. The layer is held still too, so the stretch of a heavy atom's bond to one of its light atoms can be several times too low. The layer's copies are spectators, and whatever the equation names is added to them. Every structure has that same count, which stay whole on the slab but are arranged anew, and its energy is taken against the layer alone, as its own search arranged it, which needn't be the lowest way. What is added can squeeze the spectators into the rest of a small cell, which can cost more than on a wide face at this coverage. Only a metal atom that is added, bare or in a complex, may bond to spectators, and not if one of its ligands is their like. Any other bond to one counts as another species, and so as another step. Whether such a layer would form, or last at a process's temperature, isn't tested here. Each reactant and product is at its lowest found, in a cell of its own with the whole layer. But SiH3N(CH3)2* was sought by landing the free molecule, so a lower form may lie behind a barrier. A path may pass through such a form, and the values still count from the given one.", "the_layer_alone_in_rev-vdW-DF2": {"copies_by_their_bonds": {"Cl to 1 Si": 8, "Cl to 2 Ir": 4}}, "search": "The learned potential PET-MAD began 18 scans and 40 guesses with the bonds half made, tried tops in 112 further arrangements of the spectators, and refined the lowest. DFT tried 3 of its lowest paths, and a lower one may exist. Moves between sites, of the spectators too, are taken to be faster than the step.", "known_errors": ["Against 15 barriers of small molecules on Ru, Rh, Ir and NiAl, derived from measurements (three are those of functionals that match molecular beams, one of them RPBE), the mean absolute error was 0.41 eV (46% of the mean size) in rev-vdW-DF2, 0.50 (55%) in r²SCAN+rVV10, 0.35 (39%) in optB88-vdW and 0.16 (18%) in RPBE. On average rev-vdW-DF2 put the 7 from the gas 0.56 eV (77%) too low, the 5 splittings on the surface 0.29 eV (31%) too low and the 3 recombinations 0.28 eV (22%) too high. In rev-vdW-DF2, 29 differences between them of over 0.2 eV (0.87 on average) were 58% off, and 86% had the right sign. So rev-vdW-DF2 missed our pass mark (0.2 eV and 25%, with differences under 50% off and 85% right in sign). RPBE met it. Trends between faces are barely tested. No measured case had a halogen, a precursor or a large ligand, or was on Mo or a silicide.", "That check is of clean faces. Among spectators only two values were checked, water's binding among O on Ru and CO's barrier to burning among O on Rh (with 0.44 of a layer, against the measured 0.5), and the mean absolute error was 0.18 eV (20% of the mean size) in rev-vdW-DF2, 0.33 (37%) in r²SCAN+rVV10, 0.18 (21%) in optB88-vdW and 0.27 (30%) in RPBE. These are too few for a pass.", "A lower arrangement may exist. A fragment that is no step's reactant has seldom had such a start.", "Of 161 random states and tops on covered faces, a search twice as long from another seed found one lower by over 0.1 eV for 29 (18%), by 1.12 eV at most, and only a higher one for 25. It found one for 1 of the 2 that had none.", "In 14 random cases with no spin in the narrower cells, VASP's r²SCAN+rVV10 gave the saddles' heights over their two ends within 0.008 eV of this program's on average (1.0% of their mean size), and 0.04 eV at worst."], "outcome": "The top is a saddle that was converged on DFT's forces, with a negative curvature along its mode. DFT relaxations from its two sides gave the structures before and after it. Those could stop at 0.05 eV/Å, so either may be a shelf and no true minimum.", "top_above_the_reactants_eV": {"covered": {"rev-vdW-DF2": 0.43, "r²SCAN+rVV10": 0.36, "optB88-vdW": 0.63, "RPBE": 2.03, "range": "1.67 eV, 194% of their mean size (0.27 eV without RPBE)"}, "clean": {"rev-vdW-DF2": 0.06, "r²SCAN+rVV10": 0.07, "optB88-vdW": 0.09, "RPBE": 0.13}}, "top_above_the_free_molecule_eV": {"covered": {"rev-vdW-DF2": -0.02, "r²SCAN+rVV10": -0.06, "optB88-vdW": 0.01, "RPBE": 2.2, "range": "2.26 eV, 395% of their mean size (0.07 eV without RPBE)", "signs": "differ, but only by RPBE's"}, "clean": {"rev-vdW-DF2": -1.43, "r²SCAN+rVV10": -1.68, "optB88-vdW": -1.39, "RPBE": -0.22}}, "rise_of_the_top_from_the_clean_face_eV": {"rev-vdW-DF2": 1.41, "r²SCAN+rVV10": 1.62, "optB88-vdW": 1.41, "RPBE": 2.42, "range": "1.01 eV, 59% of their mean size (0.21 eV without RPBE)", "signs": "agree"}, "rates": {"about": "By transition-state theory, at kT/h over the highest in free energy of the top and the two sides, with no tunnelling, diffusion or count of equivalent paths. Where two fragments meet, a constant is per site, and is to be multiplied by both coverages. The adsorbate's atoms vibrate harmonically on a rigid slab, with imaginary modes and those under 50 cm⁻¹ raised to that, which understates the entropy of what is loosely bound. They leave out the layer's own vibrations and the entropy of its arrangements. The products apart have no energy here, so no rise to them is counted.", "°C": [200, 300, 400], "forward": {"rev-vdW-DF2_zero_point_change_to_the_top_eV": 0.06, "rev-vdW-DF2_prefactor_over_the_top_at_300_°C_per_s": "4.9e+09", "log10_rate_constant_per_s": {"rev-vdW-DF2": [4.6, 5.4, 6.0], "r²SCAN+rVV10": [5.3, 6.0, 6.5], "optB88-vdW": [2.5, 3.7, 4.5], "RPBE": [-12.5, -8.7, -6.0], "range": [17.8, 14.7, 12.5], "range_without_RPBE": [2.8, 2.3, 2.0]}}, "from_the_gas": {"about": "Of an ideal gas that is trapped at every collision, and then either leaves or takes this step, on 15 sites a nm². It assumes a free way to where the path begins, which may be a ready hole in the layer, so the real chance may be orders of magnitude lower.", "collisions_per_site_and_s_at_10_Pa": [9300.0, 8500.0, 7800.0], "log10_chance_per_collision_if_the_way_in_is_free": {"rev-vdW-DF2": [-7.3, -7.1, -6.9], "r²SCAN+rVV10": [-6.8, -6.7, -6.6], "optB88-vdW": [-7.6, -7.3, -7.1], "RPBE": [-30.9, -26.6, -23.5], "range": [24.1, 19.9, 16.9], "range_without_RPBE": [0.8, 0.6, 0.5]}}}, "in_rev-vdW-DF2": {"apart": {"SiH3N(CH3)2*": "it lies clear of the slab"}, "along_the_path": {"before": {"eV_against_the_top_on_the_structures_mesh": -0.03, "parting_Si10–H13_Å": 1.54, "bonded": "N to 1 Si; H to 1 Ir"}, "top": {"eV_against_the_top_on_the_structures_mesh": 0.0, "parting_Si10–H13_Å": 1.61, "bonded": "N to 1 Si; Si to 1 Ir; H to 1 Ir"}, "after": {"eV_against_the_top_on_the_structures_mesh": -0.74, "parting_Si10–H13_Å": 2.54, "bonded": "N to 1 Si; Si to 1 Ir and 1 Si; H to 1 Ir"}}, "at_the_top": {"bonds_to_the_slab_Å": {"N5–Si(s)": [1.94], "Si10–Ir(s)": [2.9], "H13–Ir(s)": [1.76]}, "own_bonds_Å": {"C1–N5": 1.5, "N5–C6": 1.5, "N5–Si10": 1.92, "Si10–H11": 1.5, "Si10–H12": 1.48, "Si10–H13": 1.61}, "bader_charge_e": 0.05, "bader_charges_e": {"C1": 0.26, "N5": -1.52, "C6": 0.27, "Si10": 2.5}, "work_function_eV": {"the_layer_alone": 5.96, "with_it": 5.26}, "wavenumbers_cm-1": "51i 97 146 154 190 229 237 287 326 354 383 436 508 549 704 816 866 889 970 1078 1085 1151 1173 1233 1382 1414 1423 1425 1445 1452 1640 2119 2233 2951 2964 3024 3034 3139 3153", "to_the_nearest_spectators_Å": ["H2–Cl(l) 2.32", "H9–Cl(l) 2.64", "H4–Cl(l) 2.66"], "structure_Å": "C1 0.00 0.00 2.61; H2 0.47 0.83 2.10; H3 -0.25 0.31 3.64; H4 0.70 -0.85 2.64; N5 -1.26 -0.41 1.91; C6 -1.84 -1.46 2.81; H7 -1.06 -2.19 3.02; H8 -2.16 -0.98 3.75; H9 -2.68 -1.97 2.36; Si10 -2.21 1.25 1.76; H11 -3.05 1.14 2.99; H12 -1.21 2.32 1.95; H13 -3.52 1.44 0.84; Si(s) -0.99 -0.88 0.04; Ir(s) -3.39 2.30 -0.68; Cl(l) 2.62 1.65 1.82; Cl(l) -2.44 -4.58 2.07; Cl(l) 2.69 -1.51 1.01"}}, "notes": ["SiH3N(CH3)2* is bound differently on the clean face (N to 1 Si), so the two faces' values are of unlike states.", "On the clean face, the saddle's mode hardly changes the reacting Si–H distance, so it's mainly another motion, such as a turn, a slide or an approach to the slab.", "In RPBE the reactant lies above the free molecule at this structure, so barriers and rates from that state mean little there."], "doubts": ["The barrier to getting through the layer from the gas has no estimate here, and may be what limits this step.", "Some of these results are doubtful; see the notes after them."], "notes_on_the_results": {"doubts": ["On PET-MAD 19 of 56 starts of SiH3N(CH3)2* broke up, so it may split where it reaches the slab, as most of those starts put it in a ready hole in the layer. Its state is only the lowest that stayed whole.", "SiH3N(CH3)2* on the clean face has a pose 0.61 eV lower in rev-vdW-DF2 that counts as broken, though its Si–H distance is only 2.02 Å, so its energy depends on where a bond is taken to end.", "In rev-vdW-DF2 1 of 5 starts of SiH3N(CH3)2* on the clean face didn't stay as they were. The lowest of those became SiH2N(CH3)2* + H*, 0.61 eV below the given state, which may be short-lived.", "On PET-MAD 19 of 112 starts of SiH3N(CH3)2* on the clean face broke up, so it may split as it lands. Its state is only the lowest that stayed whole."]}, "run_times": ["a search for a fragment's layers with the learned potential PET-MAD (120 atoms): 4,595 s on 16 vCPUs (AMD EPYC).", "anneals by molecular dynamics, and relaxations with a learned potential, and not DFT (108 atoms): 112 s on one shared H100.", "relaxations with a learned potential, and not DFT (108 atoms): 1 s on one shared H100.", "rev-vdW-DF2 relaxation of a slab in our DFT code, 5 runs (108 atoms): 113 to 279 s each on 16 vCPUs (AMD EPYC, Intel Xeon).", "rev-vdW-DF2 single point on a slab in our DFT code, with a search for lower electronic states, 4 runs (108 to 121 atoms): 39 to 763 s each on 16 vCPUs (AMD EPYC, Intel Xeon).", "a search for a fragment's poses with the learned potential PET-MAD (109 atoms): 1,099 s on 16 vCPUs (AMD EPYC).", "a search for a step's saddles with the learned potential PET-MAD, 2 runs (109 to 121 atoms): 1,589 to 3,506 s each on 16 vCPUs (Intel Xeon).", "a search for a fragment's poses among spectators with the learned potential PET-MAD (121 atoms): 460 s on 16 vCPUs (AMD EPYC).", "rev-vdW-DF2 search for a saddle and its ends in our DFT code, with the learned potential PET-MAD choosing the steps (121 atoms): 1,458 s on 16 vCPUs (Intel Xeon).", "r²SCAN+rVV10 single point on a slab in our DFT code, with a search for lower electronic states, 2 runs (108 to 121 atoms): 232 to 475 s each on 16 vCPUs (Intel Xeon).", "optB88-vdW single point on a slab in our DFT code, with a search for lower electronic states, 2 runs (108 to 121 atoms): 63 to 93 s each on 16 vCPUs (Intel Xeon).", "RPBE single point on a slab in our DFT code, with a search for lower electronic states, 2 runs (108 to 121 atoms): 81 to 148 s each on 16 vCPUs (Intel Xeon).", "rev-vdW-DF2 force constants of an adsorbate by finite differences in our DFT code, 3 runs (121 atoms): 1,061 to 1,934 s each on 16 vCPUs (Intel Xeon)."]}